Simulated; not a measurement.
{"formula": "V3Ni4Si4", "space_group": "Immm", "property": "magnetocrystalline anisotropy and orbital moments", "method": {"name": "r²SCAN with spin–orbit coupling, in the projected form, by second variation, summed by tetrahedra, without the spins' canting", "program": "dft", "known_error": "On 20 ferromagnetic metals in our tests, given their measured structures and orders, it had the measured easy direction for 16 and the anisotropy constant within a factor of two for 10, but another order can reverse its sign. r²SCAN has no unique form for spins that can tilt. On 60 random magnets with small cells, in the DFT code but with smearing, older PAW data and coarser k-meshes, the spin–orbit part in its multicollinear form, which we trust less, differed from the projected form's by a median of 21%, and had the other sign for 6."}, "notes": ["The anisotropy is for 0 K, and includes the dipolar energy. We haven't tested the orbital moments against measurements.", "The remaining notes are on the crystal's structure and ground state.", "r²SCAN can give a metal moments that are too large, or that the real one lacks, and can choose the wrong order."], "caution": "The crystal's structure or ground state is in some doubt; see the notes after the results.", "values": {"anisotropy_constant_MJ_per_m3": 0.092, "anisotropy_energy_meV_per_magnetic_atom": 0.026, "easy_axis": "[1 0 −0.31]", "hard_axis": "[1 0 0.30]", "direction_is_clear_of_the_k_point_error": true, "orbital_moments_μB": {"spins along [1 0 −0.31]": {"V1": -0.012, "V2": -0.008, "Ni": 0.004}, "spins along b": {"V1": -0.009, "V2": -0.001, "Ni": 0.006}}}, "structure": {"cell": {"a": 3.616, "b": 6.351, "c": 11.891}, "sites": [["V", "2a", 0, 0, 0], ["V", "4j", 0.5, 0, 0.3789], ["Ni", "8l", 0, 0.3049, 0.3249], ["Si", "4h", 0, 0.188, 0.5], ["Si", "4i", 0, 0, 0.2228]], "relaxed_in": "r²SCAN", "starting_structure": "a calculated one from the Alexandria database"}, "ground_state": {"method": "r²SCAN", "program": "dft", "energy_above_hull_meV_per_atom": 54, "magnetic_order": "antiferromagnetic"}, "notes_on_the_results": {"notes": ["In the calculated order, spins are parallel out to 2.88 Å, and opposed in all of the V1–V2 pairs at 3.49 Å and in all of the V1–V1 pairs at 3.62 Å. An element's sites are numbered as they come in the structure. The real crystal's pattern can be another.", "Spin–orbit coupling is added to the collinear state by second variation. In r²SCAN the spin moments within atomic spheres are V1 ±1.98, V2 ±1.47, Ni ±0.08 μB.", "The easiest direction is [1 0 −0.31]. Spins along b cost 0.0261 meV per magnetic atom more, and along [1 0 0.30], the hardest, 0.0318. The barrier between the first two is K = 0.092 MJ/m³, to within about 0.004 from the k-points and how they are summed. The order has less symmetry than the crystal, and this is for the domain whose spins are reversed by the shortest step along [1 1 −1] and kept by that along [111].", "In meV per magnetic atom, the energy along b less that along [1 0 −0.31] is made of +0.0162 from spin–orbit coupling in second variation with smearing, +0.0015 from removing the smearing and +0.0084 from the dipolar fields between the atoms (without a sample's shape). Half the change in each element's spin–orbit energy is V +0.0307, Ni −0.0138, Si −0.0006. That splits what two elements cause together equally between them, and would add up to the first part if second order were exact.", "Orbital moments are means over a site's atoms, projected on orthogonalised (Löwdin) atomic orbitals, in second variation, and positive where parallel to the atom's spin.", "The dipolar part is summed over the spin density of the run without spin–orbit coupling. It leaves out each atom's field on itself, taking an atom to be all the points that lie nearest to it. With touching spheres as the atoms, it would be +0.0073 meV per magnetic atom, in place of +0.0084.", "In its projected form, r²SCAN sees the spin density only along the direction that is being tested, so a tilt of the spins away from that direction has no exchange field. Symmetry lets the spins cant when they lie along some of these directions. The projected form leaves out the energy of that canting, which can exceed the whole anisotropy, and reverse its sign.", "The finest k-mesh has 1,296 points. The directions' energies are summed on it by tetrahedra, which have no smearing but converge more slowly with the k-mesh. The density, the spin and orbital moments and the elements' shares have a Gaussian smearing of 0.1 eV. The PAW data and the cutoff, of 528 eV, are the defaults of the DFT code.", "The remaining notes are on the crystal's structure and ground state.", "In its magnetic order, a distortion strains the crystal by up to 0.7% and shifts atoms by up to 0.01 Å, which is averaged out in the structure that is given."]}, "run_times": {"this_property": ["r²SCAN single point (22 atoms, 162 k-points, spin-polarised): 26 s on 8 vCPUs (Intel Xeon).", "NumPy and SciPy, dipolar sum over the spin density: 6 s on 8 vCPUs (Intel Xeon).", "r²SCAN single point with force-theorem magnetic anisotropy, continued from the converged state (22 atoms, 162 k-points, 1,296-point k-mesh for the non-self-consistent bands, spin-polarised): 8.4 min on 8 vCPUs (Intel Xeon).", "Together these used 71 vCPU-minutes."]}}